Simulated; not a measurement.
{"formula": "Hf5NbC5", "space_group": "C2/m", "property": "relaxed structure and formation energy", "method": {"name": "r²SCAN", "program": "dft", "known_error": "On alloys and other crystals with few anions or none in our tests, it missed measured formation enthalpies by 0.05 eV per atom and volumes by 1.5% on average. Its competing phases and elements may have used any of our builds. Put on one zero, their energies agreed within 0.13 meV per atom in nine of ten, but about one magnetic run in fifty ended in another state."}, "notes": ["A learned potential took the relaxation's first steps, and DFT finished it. No distortion of lower symmetry was looked for, except any that an order of spins or orbitals brings, so the crystal may be unstable against one.", "The values with spin–orbit coupling rest on a further run, with no atom moved. All the others leave it out.", "The hull is built from a list of measured and predicted phases of these elements, in the same method. Most of those were relaxed by a learned potential and then loosely by DFT, which in a few left the potential's cell as it was.", "In our tests the cohesive energies of 22 transition metals missed by 0.4 eV per atom on average, and a compound carries its elements' errors in proportion.", "The states at the Fermi level are averaged over about 0.1 eV.", "A label such as Hf1 counts that element's sites, in the structure's order.", "The formation energy is relative to hcp Hf, bcc Nb and graphite.", "Our list of phases has no other structure of this formula, so none was compared."], "values": {"formation_energy_eV_per_atom": -0.921, "energy_above_hull_meV_per_atom": 75, "cohesive_energy_eV_per_atom": 7.86, "band_gap_eV": 0.0, "states_at_fermi_level_per_eV_per_atom": 0.26, "unenhanced_sommerfeld_coefficient_mJ_per_K2_per_mol_of_atoms": 0.62, "density_g_per_cm3": 11.87, "volume_Å3_per_atom": 13.29, "magnetic_order": "none", "formation_energy_with_spin_orbit_eV_per_atom": -0.923, "band_gap_with_spin_orbit_eV": 0.0, "states_at_fermi_level_with_spin_orbit_per_eV_per_atom": 0.26, "dimensions_of_bonding": 3, "is_polar": false, "nearest_neighbours_Å": {"Hf–C": 2.21, "Nb–C": 2.29}, "neighbours": {"Hf1": "4 C (2 at 2.29 and 2 at 2.31 Å), 10 Hf (2 at 3.17, 4 at 3.30 and 4 at 3.32 Å) and 2 Nb at 3.26 Å", "Hf2": "5 C (1 at 2.21, 3 at 2.30 and 1 at 2.32 Å), 10 Hf at 3.14 to 3.38 Å and 2 Nb at 3.27 Å", "Hf3": "5 C at 2.23 to 2.34 Å, 9 Hf at 3.14 to 3.38 Å and 3 Nb (1 at 3.22 and 2 at 3.24 Å)", "Nb": "6 C (2 at 2.29 and 4 at 2.30 Å) and 12 Hf at 3.22 to 3.27 Å [NbC₆ octahedron]", "C1": "4 Hf (2 at 2.28 and 2 at 2.32 Å) and 2 Nb at 2.30 Å", "C2": "5 Hf (1 at 2.29, 3 at 2.30 and 1 at 2.34 Å) and 1 Nb at 2.29 Å", "C3": "5 Hf at 2.21 to 2.31 Å and 1 Nb at 2.30 Å"}, "lowest_mixture_of_other_formulas": [{"formula": "Hf10C9", "space_group": "C2/c", "share_of_atoms": 0.864, "formation_energy_eV_per_atom": -1.059, "structure_is_by_analogy": true}, {"formula": "Nb2C", "space_group": "Pnma", "share_of_atoms": 0.136, "formation_energy_eV_per_atom": -0.591, "structure_is_from": "the Materials Project"}], "energy_above_that_mixture_meV_per_atom": 75}, "structure": {"cell": {"a": 10.275, "b": 4.597, "c": 6.526, "beta": 108.44}, "sites": [["Hf", "2a", 0, 0, 0], ["Hf", "4i", 0.3251, 0, 0.1712], ["Hf", "4i", 0.3302, 0, 0.6552], ["Nb", "2c", 0, 0, 0.5], ["C", "2d", 0, 0.5, 0.5], ["C", "4i", 0.1649, 0, 0.8322], ["C", "4i", 0.1668, 0, 0.3342]], "relaxed_in": "r²SCAN", "before_relaxation": {"source": "a calculated one from the Alexandria database", "space_group": "C2/m", "cell": {"a": 10.296, "b": 4.616, "c": 6.545, "beta": 108.48}, "sites": [["Hf", "2a", 0, 0, 0], ["Hf", "4i", 0.3251, 0, 0.1711], ["Hf", "4i", 0.33, 0, 0.6554], ["Nb", "2c", 0, 0, 0.5], ["C", "2d", 0, 0.5, 0.5], ["C", "4i", 0.1654, 0, 0.8329], ["C", "4i", 0.1669, 0, 0.3338]]}}, "notes_on_the_results": {"notes": ["Through its 4 C, Hf1 shares edges with 2 Hf and 2 Nb, and corners with 12 Hf (Hf–C–Hf 92 to 179°). Through its 5 C, Hf2 shares edges with 6 Hf and 2 Nb, and corners with 7 Hf (Hf–C–Hf 93 to 180°) and 2 Nb. Through its 5 C, Hf3 shares edges with 5 Hf and 3 Nb, and corners with 9 Hf (Hf–C–Hf 92 to 180°). Through its 6 C, Nb shares edges with 12 Hf, and corners with 4 Hf and 2 Nb (Nb–C–Nb 180°).", "No lower state came from starting with parallel spins."]}, "run_times": {"relaxation_and_ground_state": ["The learned potential PET-MAD, first guess at the structure, which DFT may not use (11 atoms): 11 s on 4 vCPUs (Intel Xeon).", "r²SCAN single point, 5 runs (11 atoms): from 9 s (240 k-points, light settings) to 51 s (648 k-points) on 4 vCPUs, summing to 2.2 min.", "r²SCAN relaxation (11 atoms, 288 k-points, 5 steps): 30 s on 4 vCPUs (Intel Xeon 6975P-C).", "r²SCAN relaxation (11 atoms, 648 k-points, 4 steps): 18 s on 16 vCPUs (AMD EPYC).", "r²SCAN single point with band energies (11 atoms, 288 k-points, bands at 432 k-points): 13 s on 16 vCPUs (AMD EPYC).", "r²SCAN single point with density of states (11 atoms, 147 k-points, 1,176-point k-mesh for the density of states): 44 s on 4 vCPUs (Intel Xeon Platinum 8259CL).", "r²SCAN+SOC single point with density of states (11 atoms, 147 k-points, 1,176-point k-mesh for the density of states): 49 s on 16 vCPUs (AMD EPYC).", "Together these used 36 vCPU-minutes."]}}